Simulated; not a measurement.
{"film": "amorphous In–Ga–Zn oxide (In:Ga:Zn = 3:1:2)", "defect": "one H in an oxygen vacancy", "method": "Plane-wave PAW DFT in VASP 6.6.1, with the potentials In_d, Ga_d_GW, Zn, O and H, at 450 eV, in a periodic amorphous cell of about 72 metal atoms, made self-consistent at the one k-point (¼, ¼, ¼). Each run begins with a rough one in PBEsol, which in a charged cell gives a BRMIX warning, as it starts from neutral atoms. Every run is a single point at a structure that r²SCAN relaxed in our DFT code, in a cell that a learned potential had quenched. A defect's structure is a minimum from a search about one site. It needn't be the lowest there, nor its charge the stable one. The cell has one defect for about 100 O, and a uniform background cancels any charge. Its O are matched to the perfect film's by the least movement, which also names any vacant site, and a distance from the defect is from the nearest of that site and its H. r²SCAN and LAK are meta-GGAs, and HSE06 is a screened hybrid. A hyperfine coupling, as ESR or ENDOR sees it, is between the cell's one unpaired electron and a nucleus, with the atoms at rest, scalar relativity and no spin–orbit coupling. It has an isotropic (Fermi contact) part and a dipolar one, and its principal values include both. The core's polarisation is included for O, and left out for the metals. The nuclear g-factors are 5.586 for ¹H, −0.758 for ¹⁷O, 1.231 for ¹¹⁵In, 1.344 for ⁶⁹Ga and 0.350 for ⁶⁷Zn, from PySCF's table. An atom's spin is that within its own sphere, so the atoms' spins add up to less than one, and H's small sphere holds only about 37% of a neutral H atom's. The spread is the share of the atoms over which the spin lies, by the participation ratio of their spins' sizes. The pattern's standard deviation is that in field of all the ESR lines together, resolved splittings included, from the couplings of all the cell's In, Ga and H, taken as those isotopes, over all directions, at a g of 2 and in a much greater field. It isn't one line's width, and where one nucleus gives most of it, ESR may see separate lines. In, Ga and Zn count as bonded to O within 2.65, 2.35 and 2.5 Å, and to H within 2.45, 2.2 and 2.25, and H to O within 1.3.", "film's_making": "The film is modelled by 7 cubic, periodic and stoichiometric cells of 168 atoms, with no surface and no hydrogen of their own. A learned potential cooled each from a melt, at 10 K/ps from 1,900 to 700 K, at no pressure. 1 more of this film's cells was dropped for beginning to crystallise. r²SCAN relaxed the cells to zero pressure, though a cube keeps a shear stress of about 1 GPa, and aged them: it put a vacancy (neutral, and +2) or a proton at each O, or a hydride beside each metal atom, relaxed, undid that and relaxed again, and kept any form that was over 0.04 eV lower with no O–O or metal–metal bond. A wider search can still find lower ones. A sputtered or ALD film isn't made so, and its structure may differ.", "known_errors": "Such a form is almost never the stable one, and many sites have none. Of about 2,100, 99% lay over the mean of the two neighbouring charges in HSE06, and a neutral H atom by 1.7 to 3.2 eV. In eight small radicals in r²SCAN, each element's largest principal values were on average within 3% of those of PySCF with all electrons. In another, whose spin lies in a p orbital of O, r²SCAN's isotropic part there was 50% too large, and HSE06's 4%. At a Zn with spin in its d shell, the core's term that is left out can exceed the isotropic coupling. In six defects' cells in r²SCAN, four k-points moved the largest isotropic coupling by at most 3%, though in three the gap closed, so a larger cell, which wasn't tried, might not hold the electron so. LAK's and HSE06's values are at r²SCAN's structure, and would differ at their own. No second code has repeated a film.", "lab_check": "Against the largest principal values at ten nuclei, of interstitial Zn in ZnSe, H in CaF₂, muonium in MgO and the radicals ZnH, GaO and InO, HSE06's median miss was 5%, with eight within 30%, which passes our bars of 15% and three quarters. r²SCAN's was 5%, and LAK's 6%. But the only Ga and In among them, in GaO and InO, were 46 and 68% too small in HSE06, 30 and 44% in r²SCAN, and 10 and 12% in LAK. We found no measured coupling of a vacancy, or in a film.", "series": "Hyperfine couplings: single H atoms in oxygen vacancies in amorphous In–Ga–Zn oxide (In:Ga:Zn = 3:1:2)", "cell": {"name": "cell 2, site 145", "atoms_with_no_defect": "In36 Ga12 Zn24 O96", "side_Å": 12.87, "film's_density_g/cm³": 6.19}, "charge": "0", "hydrogen_is": "H on metal", "metals_about_the_vacant_site_in_the_perfect_film": "In2Ga", "atoms_within_4_Å_of_the_defect_or_described_below,_by_their_numbers_in_this_cell,_xyz_in_Å": "the vacant site: 0.28 -0.01 0.74; H 167: 0.00 0.00 0.00; Ga 46: -0.04 1.65 0.05; O 133: 0.77 1.82 1.85; In 9: -1.54 -1.63 0.81; In 2: 1.65 0.16 2.86; Zn 68: 1.47 -0.89 -2.11; O 101: -1.13 1.95 -1.53; O 73: -1.66 2.11 1.15; O 149: 1.64 2.37 -0.61; O 146: -2.38 -1.41 -1.15; O 93: -0.17 -0.59 -3.01; O 141: 3.30 -0.23 1.32; O 81: 1.72 -2.44 -0.89; Ga 45: -0.90 1.98 2.87; Ga 43: -0.30 1.23 -3.00; O 99: -0.21 0.57 3.95; Zn 57: 3.30 1.34 -0.04; O 158: -0.45 -3.32 1.49; O 134: 3.15 0.08 -1.57; O 127: 1.64 -1.81 3.59; In 13: 3.57 -1.65 -0.47; Zn 60: -3.42 1.78 0.41; Ga 41: 0.03 -4.90 0.65; In 14: -4.15 -4.44 1.33", "about_this_form": ["In r²SCAN this form's highest filled level lies over the conduction edge or within 0.3 eV of it, so in a larger cell the band may take its electrons."], "electrons": "one more than O²⁻, OH⁻, H⁻ and H₂ need", "spin's_spread": {"r²SCAN": 0.031, "LAK": 0.028, "HSE06": 0.024}, "atom_with_the_most_spin_in_its_sphere": {"r²SCAN": "In 9", "LAK": "In 9", "HSE06": "In 9"}, "nuclei,_which_are_any_H_and_the_atoms_with_the_most_spin_or_contact_density": [{"nucleus": "¹H of atom 167", "neighbours_(and_how_many_O_each_metal_has)": "Ga at 1.65 Å (4 O), In at 2.38 Å (3 O); nearest O at 2.71 and 2.73 Å", "spin_in_s,_p_and_d": {"r²SCAN": "0.027 0.002 0.000", "LAK": "0.025 0.002 0.000", "HSE06": "0.023 0.002 0.000"}, "isotropic_coupling_MHz": {"r²SCAN": 104, "LAK": 98, "HSE06": 90}, "principal_values_MHz": {"r²SCAN": [99, 101, 113], "LAK": [92, 94, 107], "HSE06": [84, 86, 99]}}, {"nucleus": "¹¹⁵In of atom 9", "neighbours": "O at 2.13, 2.14 and 2.32 Å; H at 2.38 Å; nearest metal Zn at 2.97 Å", "from_the_defect_Å": 2.38, "in_the_perfect_film": "O at 2.04, 2.13, 2.17, 2.19 and 2.33 Å; nearest metal Zn at 3.21 Å", "moved_from_there_Å": 1.64, "spin_in_s,_p_and_d": {"r²SCAN": "0.212 0.069 -0.001", "LAK": "0.229 0.072 -0.005", "HSE06": "0.251 0.067 0.003"}, "isotropic_coupling_MHz": {"r²SCAN": 6821, "LAK": 7273, "HSE06": 7286}, "principal_values_MHz": {"r²SCAN": [6750, 6754, 6959], "LAK": [7194, 7196, 7428], "HSE06": [7213, 7214, 7431]}}, {"nucleus": "¹⁷O of atom 158", "neighbours_(and_how_many_O_each_metal_has)": "Ga at 1.85 Å (4 O), In at 2.13 Å (3 O), In at 2.14 Å (5 O)", "from_the_defect_Å": 3.47, "in_the_perfect_film": "Ga at 1.86 Å (4 O), In at 2.19 Å (5 O), In at 2.23 Å (5 O)", "moved_from_there_Å": 0.24, "spin_in_s,_p_and_d": {"r²SCAN": "0.011 0.046 0.000", "LAK": "0.011 0.052 0.000", "HSE06": "0.012 0.047 0.000"}, "isotropic_coupling_MHz": {"r²SCAN": -100, "LAK": -101, "HSE06": -107}, "principal_values_MHz": {"r²SCAN": [-91, -91, -118], "LAK": [-92, -92, -119], "HSE06": [-97, -98, -126]}}, {"nucleus": "¹⁷O of atom 146", "neighbours_(and_how_many_O_each_metal_has)": "Zn at 1.98 Å (4 O), Zn at 2.08 Å (4 O), In at 2.14 Å (3 O), In at 2.21 Å (6 O)", "from_the_defect_Å": 3.0, "in_the_perfect_film": "Zn at 1.88 Å (4 O), In at 2.13 Å (5 O), In at 2.21 Å (6 O), Zn at 2.22 Å (4 O)", "moved_from_there_Å": 0.13, "spin_in_s,_p_and_d": {"r²SCAN": "0.004 0.043 0.000", "LAK": "0.004 0.046 0.000", "HSE06": "0.005 0.045 0.000"}, "isotropic_coupling_MHz": {"r²SCAN": -38.3, "LAK": -40.1, "HSE06": -41.8}, "principal_values_MHz": {"r²SCAN": [-29.3, -29.6, -55.9], "LAK": [-31.4, -31.7, -57.2], "HSE06": [-32.4, -32.6, -60.4]}}, {"nucleus": "⁶⁹Ga of atom 46", "neighbours": "O at 1.94, 1.95, 1.99 and 2.01 Å; H at 1.65 Å; nearest metal Ga at 2.97 Å", "from_the_defect_Å": 1.65, "in_the_perfect_film": "O at 1.90, 1.91, 1.94, 2.00 and 2.02 Å; nearest metal Ga at 2.84 Å", "moved_from_there_Å": 0.2, "spin_in_s,_p_and_d": {"r²SCAN": "0.012 0.020 0.005", "LAK": "0.013 0.021 0.004", "HSE06": "0.012 0.020 0.004"}, "isotropic_coupling_MHz": {"r²SCAN": 218, "LAK": 229, "HSE06": 229}, "principal_values_MHz": {"r²SCAN": [203, 204, 246], "LAK": [214, 215, 258], "HSE06": [214, 215, 256]}}, {"nucleus": "⁶⁹Ga of atom 41", "neighbours": "O at 1.85, 1.86, 1.87 and 1.87 Å; nearest metal In at 3.03 Å", "from_the_defect_Å": 4.89, "in_the_perfect_film": "O at 1.84, 1.86, 1.86 and 1.89 Å; nearest metal In at 3.04 Å", "moved_from_there_Å": 0.03, "spin_in_s,_p_and_d": {"r²SCAN": "0.006 0.004 0.001", "LAK": "0.005 0.004 0.001", "HSE06": "0.005 0.004 0.001"}, "isotropic_coupling_MHz": {"r²SCAN": 113, "LAK": 104, "HSE06": 99}, "principal_values_MHz": {"r²SCAN": [109, 110, 120], "LAK": [100, 101, 111], "HSE06": [95, 96, 106]}}, {"nucleus": "¹¹⁵In of atom 14", "neighbours": "O at 2.06, 2.10, 2.13, 2.13 and 2.17 Å; nearest metal Zn at 2.87 Å", "from_the_defect_Å": 6.23, "in_the_perfect_film": "O at 2.04, 2.08, 2.08, 2.09 and 2.17 Å; nearest metal Zn at 2.87 Å", "moved_from_there_Å": 0.17, "spin_in_s,_p_and_d": {"r²SCAN": "0.003 0.001 0.001", "LAK": "0.003 0.001 0.001", "HSE06": "0.003 0.001 0.001"}, "isotropic_coupling_MHz": {"r²SCAN": 100, "LAK": 78, "HSE06": 86}, "principal_values_MHz": {"r²SCAN": [97, 98, 104], "LAK": [76, 76, 83], "HSE06": [84, 84, 91]}}], "ESR_pattern's_standard_deviation_mT": {"whole": {"r²SCAN": 700.3, "LAK": 746.5, "HSE06": 747.9}, "without_the_nucleus_that_adds_most": {"r²SCAN": 20.1, "LAK": 16.3, "HSE06": 17.4}}, "run_times": ["r²SCAN single point with spin, and hyperfine couplings, in VASP (168 atoms): 2,469 s on 16 vCPUs (AMD EPYC).", "LAK single point with spin, and hyperfine couplings, in VASP (168 atoms): 1,525 s on 16 vCPUs (Intel Xeon).", "HSE06 single point with spin, and hyperfine couplings, in VASP (168 atoms): 5,799 s on 32 vCPUs (AMD EPYC)."]}